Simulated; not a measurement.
{"material": "amorphous Si₅₅N₂₈C₁₂H₅ at 2.424 g/cm³", "family": "covalent amorphous films", "design": {"base": "Si", "second": "H", "second_percent": 5, "third": "C", "third_percent": 12, "fourth": "N", "fourth_percent": 28, "packing": 91}, "nominal_atomic_percent": {"C": 12.0, "H": 5.0, "N": 28.0, "Si": 55.0}, "method": "One cell of this glass, which learned potentials quenched from the melt and DFT then relaxed. One cell's values scatter about the glass's. Springs hindered gas molecules from forming while it was hot, and where there is Si they also hinder any O from bonding to C or H. The density is an input. So fast a quench leaves far more dangling bonds than a real film has, and the composition may really crystallise or unmix. VASP then calculated the cells in r²SCAN+rVV10 at one k-point, without spin. A cell counts as relaxed if no force is over 0.15 eV/Å. A learned potential proposes how the ions follow a strain or a field, and directions in which it slides are pinned. That can leave one cell's modulus a fifth too high. The moduli are Voigt's averages, an upper bound. Neighbours are counted within 0.4 Å of the sum of their covalent radii but not across four-membered rings, and their means are over the atoms other than hydrogen. The mean bond length averages each kind of bond's median, and leaves out bonds to hydrogen. The formation energy is from the elements' crystals and molecules, whose runs had their own cutoff and k-meshes, with no correction. The electrons' responses are plain r²SCAN's. The spectrum is of independent electrons on a finer mesh, with the empty bands raised by HSE06's shift. The index is at 633 nm, from ε∞ in a finite field, with that spectrum's dispersion. A defect's absorption can pull a cell's index below √ε∞.", "check_against_measurements": {"summary": "Against measurements on deposited films, at their measured densities, this method's mean error, and its root-mean-square error in a change, were: Young's modulus 15% high and 31% (9 cases, and 4 with no value); index 31% high and 76% (10 cases, and 7 with no value); dielectric constant κ 4% low and 23% (13 cases, and 1 with no value). Over amorphous materials of all sorts, they were 1% high and 2% for 50 bond lengths, and 1% high and 13% for 53 coordination numbers. The index did no better than predicting no change. No formation energy or thermal conductivity was compared.", "properties": {"Young's modulus": {"bar": "missed, with an error in a change of 31%, against a bar of 22% and 143% for predicting no change", "least_change_taken_as_resolved": "37%"}, "dielectric constant κ": {"bar": "missed, with an error in a change of 23%, against a bar of 15% and 40% for predicting no change", "least_change_taken_as_resolved": "27%"}, "mean bond length": {"bar": "missed, with an error in a change of 2.7% among films, against a bar of 2% and 22% for predicting no change", "least_change_taken_as_resolved": "4%"}, "mean coordination number": {"bar": "missed, with an error in a change of 13% (15% among films), against a bar of 10% and 69% for predicting no change", "least_change_taken_as_resolved": "17%"}}, "failed": {"refractive index": "an error in a change of 76%, against a bar of 3.5% and 18% for predicting no change"}}, "atoms_in_the_cell": {"C": 13, "H": 5, "N": 29, "Si": 57}, "density_g_per_cm3": 2.424, "youngs_modulus_gpa": 163.372, "mean_coordination": 3.626, "mean_bond_length_angstrom": 1.944, "formation_energy_ev_per_atom": -0.354, "pressure_gpa": -5.122, "bulk_modulus_gpa": 95.057, "shear_modulus_gpa": 67.311, "hse06_gap_between_levels_at_gamma_ev": 0.872, "failures": ["It gave no response to a field. The electrons didn't reach self-consistency."], "structure_from_the_learned_potential": {"cubic_cell_side_angstrom": 11.41, "positions_angstrom": {"C": [[10.386, 6.924, 1.897], [2.821, 5.976, 5.885], [0.391, 4.114, 3.514], [10.795, 11.066, 10.669], [0.047, 1.312, 1.959], [2.233, 2.803, 5.875], [4.775, 2.005, 1.85], [6.384, 3.33, 3.629], [5.384, 8.336, 6.469], [6.651, 2.921, 10.858], [1.944, 6.963, 3.151], [1.931, 7.141, 8.571], [0.764, 8.056, 11.239]], "H": [[6.813, 9.514, 8.314], [8.333, 5.277, 8.824], [7.024, 2.388, 6.132], [6.163, 9.895, 11.227], [7.877, 7.622, 9.146]], "N": [[4.548, 10.71, 8.297], [9.187, 2.738, 2.928], [3.716, 3.282, 10.689], [2.506, 1.299, 8.539], [1.663, 9.988, 8.627], [4.462, 5.639, 8.347], [2.507, 0.956, 3.612], [4.779, 1.361, 5.216], [10.906, 4.043, 5.965], [11.366, 1.499, 4.846], [4.958, 8.218, 9.624], [3.445, 6.233, 10.85], [5.027, 4.703, 1.237], [1.067, 2.362, 10.926], [6.406, 5.902, 10.533], [3.461, 4.281, 3.627], [10.64, 4.064, 0.916], [1.874, 11.048, 11.337], [4.544, 0.717, 10.706], [11.129, 6.613, 4.911], [9.291, 6.387, 10.96], [4.888, 3.916, 6.164], [1.536, 8.537, 5.985], [0.954, 5.124, 10.263], [0.713, 10.448, 4.032], [2.619, 11.148, 6.14], [8.832, 5.192, 4.146], [2.097, 4.537, 1.209], [7.93, 4.845, 1.487]], "Si": [[3.575, 10.986, 0.271], [4.811, 3.698, 2.664], [2.071, 9.878, 4.974], [5.668, 4.735, 7.476], [5.414, 0.0, 4.215], [1.435, 2.131, 7.432], [6.327, 9.499, 5.232], [6.644, 2.734, 8.889], [10.801, 2.999, 2.325], [1.982, 4.974, 2.871], [10.218, 7.761, 0.152], [0.953, 9.959, 10.355], [4.342, 7.147, 5.369], [8.933, 10.311, 2.323], [5.837, 2.741, 5.331], [8.627, 1.265, 2.118], [9.556, 0.753, 9.734], [0.59, 3.078, 5.027], [9.377, 9.98, 0.029], [4.889, 9.063, 11.216], [8.088, 6.86, 4.43], [2.398, 2.529, 9.793], [1.761, 6.706, 10.311], [10.946, 0.902, 6.476], [8.03, 1.66, 11.323], [4.847, 6.5, 9.826], [3.071, 1.22, 5.239], [6.471, 6.67, 6.169], [2.871, 11.113, 7.93], [1.412, 6.982, 5.036], [2.792, 5.824, 7.727], [10.756, 3.587, 7.616], [5.518, 0.424, 9.283], [6.567, 4.658, 0.362], [9.052, 2.045, 7.922], [6.409, 1.568, 2.773], [1.296, 4.347, 8.718], [8.039, 4.039, 3.102], [4.931, 2.233, 0.008], [0.766, 4.007, 0.151], [0.582, 0.837, 0.286], [7.563, 11.016, 10.241], [9.542, 5.442, 1.005], [1.605, 8.551, 7.692], [10.526, 5.038, 4.636], [10.171, 7.572, 3.772], [3.812, 0.522, 2.485], [3.435, 8.159, 3.46], [0.759, 0.691, 3.518], [5.385, 9.143, 8.17], [11.057, 9.524, 3.051], [5.185, 8.124, 1.919], [7.105, 8.645, 3.13], [3.548, 4.734, 0.275], [0.694, 7.762, 1.86], [3.37, 4.255, 5.391], [7.984, 6.318, 9.824]]}}, "structure_relaxed_by_dft": {"cubic_cell_side_angstrom": 11.41, "positions_angstrom": {"C": [[10.367, 6.928, 1.9], [2.804, 5.968, 5.89], [0.385, 4.113, 3.508], [10.806, 11.051, 10.677], [0.036, 1.289, 1.971], [2.223, 2.814, 5.892], [4.748, 2.024, 1.837], [6.369, 3.331, 3.643], [5.383, 8.298, 6.459], [6.66, 2.939, 10.858], [1.941, 6.959, 3.161], [1.951, 7.152, 8.589], [0.764, 8.055, 11.248]], "H": [[6.847, 9.51, 8.233], [8.296, 5.29, 8.814], [7.032, 2.35, 6.124], [6.198, 9.898, 11.3], [7.885, 7.653, 9.156]], "N": [[4.558, 10.704, 8.293], [9.175, 2.718, 2.923], [3.725, 3.312, 10.676], [2.523, 1.298, 8.528], [1.665, 9.99, 8.626], [4.466, 5.668, 8.354], [2.475, 1.0, 3.612], [4.76, 1.345, 5.202], [10.886, 4.041, 5.943], [11.351, 1.489, 4.885], [5.003, 8.238, 9.624], [3.464, 6.263, 10.868], [5.035, 4.714, 1.244], [1.109, 2.345, 10.953], [6.408, 5.924, 10.548], [3.454, 4.283, 3.636], [10.655, 4.055, 0.908], [1.89, 11.046, 11.341], [4.532, 0.74, 10.688], [11.109, 6.616, 4.915], [9.29, 6.377, 10.963], [4.878, 3.887, 6.179], [1.522, 8.527, 5.984], [1.01, 5.089, 10.25], [0.725, 10.443, 4.027], [2.616, 11.141, 6.134], [8.822, 5.182, 4.146], [2.103, 4.548, 1.208], [7.933, 4.834, 1.498]], "Si": [[3.591, 10.989, 0.253], [4.802, 3.705, 2.671], [2.058, 9.872, 4.993], [5.655, 4.73, 7.484], [5.368, 11.399, 4.169], [1.436, 2.207, 7.494], [6.309, 9.486, 5.167], [6.649, 2.738, 8.895], [10.797, 2.978, 2.316], [1.976, 4.972, 2.873], [10.215, 7.755, 0.15], [0.963, 9.945, 10.364], [4.337, 7.102, 5.373], [8.952, 10.287, 2.299], [5.828, 2.712, 5.334], [8.579, 1.26, 2.104], [9.579, 0.75, 9.728], [0.593, 3.078, 5.016], [9.344, 9.953, 11.408], [4.91, 9.092, 11.196], [8.075, 6.819, 4.432], [2.429, 2.498, 9.816], [1.776, 6.714, 10.322], [10.881, 0.977, 6.515], [8.047, 1.636, 11.296], [4.861, 6.523, 9.839], [3.048, 1.233, 5.242], [6.456, 6.646, 6.161], [2.874, 11.104, 7.927], [1.393, 6.972, 5.039], [2.793, 5.83, 7.738], [10.714, 3.681, 7.604], [5.524, 0.427, 9.271], [6.577, 4.66, 0.364], [9.079, 2.074, 7.967], [6.378, 1.584, 2.762], [1.307, 4.333, 8.69], [8.022, 4.022, 3.105], [4.938, 2.256, 0.002], [0.786, 3.995, 0.152], [0.585, 0.819, 0.303], [7.58, 11.028, 10.191], [9.546, 5.429, 1.01], [1.611, 8.549, 7.698], [10.523, 5.036, 4.617], [10.151, 7.576, 3.763], [3.788, 0.54, 2.5], [3.444, 8.15, 3.473], [0.744, 0.699, 3.528], [5.414, 9.14, 8.144], [11.068, 9.512, 3.057], [5.218, 8.141, 1.931], [7.16, 8.61, 3.119], [3.554, 4.751, 0.28], [0.689, 7.762, 1.86], [3.364, 4.248, 5.396], [7.981, 6.334, 9.825]]}}, "run_times": ["melt and quenches on learned NEPs in LAMMPS, and an anneal on PET-MAD-S 1.6, 6 runs (102 to 105 atoms): 3,298 to 4,857 s each on 4 vCPUs (AMD EPYC).", "r²SCAN+rVV10 relaxation in VASP, 6 runs (102 to 105 atoms): 415 to 811 s each on 16 vCPUs (AMD EPYC, Intel Xeon).", "r²SCAN response to a field in VASP, 2 runs (102 to 103 atoms): 1,237 to 2,216 s each on 16 vCPUs (AMD EPYC).", "r²SCAN+rVV10 force constants in VASP, 2 runs (102 to 103 atoms): 883 to 918 s each on 16 vCPUs (AMD EPYC).", "r²SCAN+rVV10 elastic constants in VASP, 6 runs (102 to 105 atoms): 656 to 1,304 s each on 16 vCPUs (AMD EPYC, Intel Xeon).", "HSE06 levels in VASP, 4 runs (102 to 105 atoms): 112 to 143 s each on 16 vCPUs (AMD EPYC, Intel Xeon).", "r²SCAN optical spectrum in VASP, 4 runs (102 to 105 atoms): 280 to 819 s each on 16 vCPUs (AMD EPYC, Intel Xeon).", "r²SCAN response to a field in VASP, with no result, 2 runs: 106 to 5,703 s each on 16 vCPUs (AMD EPYC)."]}